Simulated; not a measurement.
{"formula": "La5AlTe4", "space_group": "I4/m", "property": "relaxed structure and formation energy", "method": {"name": "r²SCAN+rVV10", "program": "dft", "known_error": "On compounds with a large volume per atom in our tests, it missed measured formation enthalpies by 0.06 eV per atom and volumes by 1.7% on average. Its competing phases and elements may have used any of our builds. Put on one zero, their energies agreed within 0.13 meV per atom in nine of ten, but about one magnetic run in fifty ended in another state."}, "notes": ["A learned potential took the relaxation's first steps, and DFT finished it. No distortion of lower symmetry was looked for, except any that an order of spins or orbitals brings, so the crystal may be unstable against one.", "The values with spin–orbit coupling rest on a further run, with no atom moved. All the others leave it out.", "The hull is built from a list of measured and predicted phases of these elements, in the same method. Most of those were relaxed by a learned potential and then loosely by DFT, which in a few left the potential's cell as it was.", "The states at the Fermi level are averaged over about 0.1 eV.", "A label such as La1 counts that element's sites, in the structure's order.", "The formation energy is relative to double hcp La, fcc Al and trigonal Te.", "Our list of phases has no other structure of this formula, so none was compared."], "structure": {"cell": {"a": 10.232, "c": 6.456}, "sites": [["La", "2a", 0, 0, 0], ["La", "8h", 0.2097, 0.4025, 0], ["Al", "2b", 0, 0, 0.5], ["Te", "8h", 0.0966, 0.6974, 0]], "relaxed_in": "r²SCAN+rVV10", "before_relaxation": {"source": "a calculated one from the Alexandria database", "space_group": "I4/m", "cell": {"a": 10.251, "c": 6.463}, "sites": [["La", "2a", 0, 0, 0], ["La", "8h", 0.2083, 0.4023, 0], ["Al", "2b", 0, 0, 0.5], ["Te", "8h", 0.0969, 0.6981, 0]]}}, "values": {"formation_energy_eV_per_atom": -1.552, "energy_above_hull_meV_per_atom": 16, "cohesive_energy_eV_per_atom": 5.04, "band_gap_eV": 0.0, "states_at_fermi_level_per_eV_per_atom": 0.44, "unenhanced_sommerfeld_coefficient_mJ_per_K2_per_mol_of_atoms": 1.05, "density_g_per_cm3": 6.05, "volume_Å3_per_atom": 33.79, "magnetic_order": "none", "formation_energy_with_spin_orbit_eV_per_atom": -1.547, "band_gap_with_spin_orbit_eV": 0.0, "states_at_fermi_level_with_spin_orbit_per_eV_per_atom": 0.44, "dimensions_of_bonding": 3, "is_polar": false, "nearest_neighbours_Å": {"La–Al": 3.13, "La–Te": 3.23}, "neighbours": {"La1": "2 Al at 3.23 Å and 4 Te at 3.25 Å", "La2": "1 Al at 3.13 Å and 5 Te (3 at 3.23, 1 at 3.27 and 1 at 3.30 Å)", "Al": "6 La (4 at 3.13 and 2 at 3.23 Å) [octahedron]", "Te": "6 La at 3.23 to 3.30 Å"}, "lowest_mixture_of_other_formulas": [{"formula": "LaTe", "space_group": "Fm-3m", "share_of_atoms": 0.8, "formation_energy_eV_per_atom": -1.842, "structure_is_from": "the Materials Project"}, {"formula": "LaAl", "space_group": "Cmcm", "share_of_atoms": 0.2, "formation_energy_eV_per_atom": -0.467, "structure_is_from": "the Materials Project"}], "energy_above_that_mixture_meV_per_atom": 16}, "notes_on_the_results": {"notes": ["Through its 4 Te, La1 shares edges with 4 La, and corners with 12 La (La–Te–La 88 to 177°). Through its 5 Te, La2 shares edges with 8 La, and corners with 9 La (La–Te–La 86 to 179°). That count leaves out Al.", "The relaxed crystal is itself among the listed phases, one from Alexandria.", "No lower state came from starting with parallel spins."]}, "run_times": {"relaxation_and_ground_state": ["The learned potential PET-MAD, first guess at the structure, which DFT may not use (10 atoms): 14 s on 4 vCPUs (AMD EPYC).", "r²SCAN+rVV10 single point, 2 runs (10 atoms): 11 s (96 k-points, light settings) and 19 s (32 k-points, spin-polarised) on 4 vCPUs (AMD EPYC).", "r²SCAN+rVV10 single point, 3 runs (10 atoms): from 9 s (96 k-points, spin-polarised, light settings) to 12 s (256 k-points) on 16 vCPUs (AMD EPYC), summing to 31 s.", "r²SCAN+rVV10 relaxation (10 atoms, 108 k-points, 4 steps): 15 s on 16 vCPUs (Intel Xeon).", "r²SCAN+rVV10 single point with band energies (10 atoms, 160 k-points, bands at 107 k-points): 23 s on 16 vCPUs (AMD EPYC).", "r²SCAN+rVV10 single point with density of states (10 atoms, 81 k-points, 648-point k-mesh for the density of states): 14 s on 16 vCPUs (AMD EPYC).", "r²SCAN+rVV10+SOC single point with density of states (10 atoms, 81 k-points, 648-point k-mesh for the density of states): 39 s on 16 vCPUs (AMD EPYC).", "Together these used 35 vCPU-minutes."]}}